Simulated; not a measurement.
{"material": "BaCu2Ga", "space_group": "R-3m (166)", "method": "Plane-wave PAW DFT in our DFT code, on a perfect, fully ordered crystal, which may really be disordered, or stable only at another pressure or temperature. The main method, r²SCAN, relaxed it at 0 K within its space group, and searched its primitive cell for a lower electronic or magnetic state. Its Fermi surface is in r²SCAN, PBEsol, LAK (the meta-GGA of Lebeda, Aschebrock and Kümmel), HSE06 and r²SCAN with spin–orbit coupling, all from that structure and any moments, with no further search. Spin–orbit coupling is left out unless it's named. The interpolated bands were cut into sheets at a row of energies, for a thermal mean at 295 K, and Chambers's formula was summed over the electrons' semiclassical orbits on them, without magnetic breakdown. Except in any section on phonons, the scattering isn't calculated. Every state is assumed to have either the same mean free path λ or the same relaxation time, whose size then cancels from the weak-field Hall coefficient.", "definitions": "The Hall tensor R is that of E = (R B) × J, and is negative for electrons. Its mean is a third of its trace. The Hall density is 1/|eR|, from that mean, and counts the carriers only for a single round pocket. ρλ is the resistivity times an equal path, and its mean is that of the mean conductivity. The Hall mobility is the size of the mean R over the mean resistivity, so in an anisotropic metal it mixes directions. It's left out where the anisotropy is extreme, or puts it above the mobility for every choice of axes. The ballistic conductance is per area of the named plane. x lies along a, y in the plane of a and b, and z at right angles to both.", "tests": "Our tests, as shares of a Hall tensor's largest component (or of 0.5e-10 m³/C, if that is more), for assumed scattering: in the main method, finer meshes and sheets moved about 4,000 metals' tensors at 0 K by a median 0.3%, about one in 100 by over 10%, and the worst by 56%. Our own sum over the triangles stands in for the orbits where the usual sheets failed, where ρλ differs over tenfold between directions, or where the tensors at 0 and 295 K lie very far apart. In PBEsol, VASP with BoltzTraP2 repeated 131 cells of up to 8 atoms within a median 2.5% for equal paths and 5% for equal times, though a tenth were over about 20% off, and the worst 73%. The finer settings moved the mean transverse magnetoresistance at 100 T nm by a median 0.3% of itself and up to 20%, where it's over 0.001%. HSE06's k-mesh is twice as coarse as the others', and neither it nor the phonons' meshes were tested.", "lab_check": "Our Hall coefficients missed their lab check, which was fixed beforehand for equal paths. In 15 nonmagnetic compounds at room temperature, two of them silicides and none an aluminide, the main method's differed from the measured ones by a median 59%, with one sign wrong, and 5 of 14 elements' signs were wrong too. For equal times the compounds' differed by 57%, with no sign wrong. With the phonons' own scattering they differed by 39%, with no sign wrong, in the 14 that gave a value. Most of the measurements are of films or were read off figures, and three doubtful ones were left out. Other studies of three of our worst misses, which we looked for only afterwards, differ from those used by up to tenfold and lie nearer to ours, so these figures may overstate our errors up to twofold.", "doubts": ["Some of these results are doubtful; see the notes after them."], "with_the_phonons'_scattering": {"method": "The linearised Boltzmann equation was solved at 295 K, at each functional's own 0 K lattice and without spin–orbit coupling, with harmonic phonons and their couplings from density-functional perturbation theory. It leaves out thermal expansion, anharmonicity, defects and all other scattering. The mean free path is ρλ over the resistivity, averaged over three axes.", "by_method": {"r²SCAN": {"Hall_coefficient_1e-10_m3_C": {"field along a": 1.41, "field along c": 1.41, "mean": 1.41}, "resistivity_uohm_cm": {"along a": 15.2, "along c": 139.0, "mean": 21.7}, "mean_free_path_nm": 5.85, "Hall_mobility_cm2_V_s": 6.5, "cell_lengths_A": [4.274, 4.274, 17.038]}, "PBEsol": {"Hall_coefficient_1e-10_m3_C": {"field along a": 1.15, "field along c": 1.53, "mean": 1.27}, "resistivity_uohm_cm": {"along a": 16.6, "along c": 101.0, "mean": 23.0}, "mean_free_path_nm": 5.46, "Hall_mobility_cm2_V_s": 5.5, "cell_lengths_A": [4.247, 4.247, 16.739]}, "RPBE": {"Hall_coefficient_1e-10_m3_C": {"field along a": 1.79, "field along c": 0.933, "mean": 1.51}, "resistivity_uohm_cm": {"along a": 19.5, "along c": 144.0, "mean": 27.5}, "mean_free_path_nm": 4.8, "Hall_mobility_cm2_V_s": 5.5, "cell_lengths_A": [4.387, 4.387, 17.312]}}, "the_resistivity's_lab_check": "This method missed its lab check. At room temperature the main method differed from the measured phonon-limited resistivities of 10 compounds by a factor of 1.6 on average (7 too low). Studies of one compound can differ by 70%. It differed from 16 less certain values, most of which include defects' resistance, by a factor of 1.9 on average (15 too low)."}, "Hall_coefficient_at_295_K_for_assumed_scattering_1e-10_m3_C": {"r²SCAN": {"equal_mean_free_paths": {"field along a": 0.509, "field along c": 3.78, "mean": 1.6}, "equal_relaxation_times": {"field along a": 0.356, "field along c": 2.3, "mean": 1.0}}, "PBEsol": {"equal_mean_free_paths": {"field along a": 0.78, "field along c": 3.92, "mean": 1.83}, "equal_relaxation_times": {"field along a": 0.301, "field along c": 2.19, "mean": 0.932}}, "LAK": {"equal_mean_free_paths": {"field along a": 0.47, "field along c": 3.85, "mean": 1.6}, "equal_relaxation_times": {"field along a": 0.363, "field along c": 2.48, "mean": 1.07}}, "HSE06": {"equal_mean_free_paths": {"field along a": 2.19, "field along c": 3.84, "mean": 2.74}, "equal_relaxation_times": {"field along a": 0.893, "field along c": 2.34, "mean": 1.38}}, "r²SCAN with spin–orbit coupling": {"equal_mean_free_paths": {"field along a": 0.538, "field along c": 3.79, "mean": 1.62}, "equal_relaxation_times": {"field along a": 0.353, "field along c": 2.33, "mean": 1.01}}}, "its_mean_for_equal_paths": {"sign": "All 5 methods with a value have it positive, though they share that assumption.", "range_across_methods_1e-10_m3_C": 1.14, "as_percent_of_their_mean_size": 61.0}, "from_that_mean": {"r²SCAN": {"sign": "as of holes", "Hall_density_1e22_per_cm3": 3.91, "Hall_density_per_atom": 0.877, "Hall_mobility_for_each_nm_of_path_cm2_V_s": 1.11}, "PBEsol": {"sign": "as of holes", "Hall_density_1e22_per_cm3": 3.42, "Hall_density_per_atom": 0.768, "Hall_mobility_for_each_nm_of_path_cm2_V_s": 1.29}, "LAK": {"sign": "as of holes", "Hall_density_1e22_per_cm3": 3.91, "Hall_density_per_atom": 0.879, "Hall_mobility_for_each_nm_of_path_cm2_V_s": 1.1}, "HSE06": {"sign": "as of holes", "Hall_density_1e22_per_cm3": 2.28, "Hall_density_per_atom": 0.512, "Hall_mobility_for_each_nm_of_path_cm2_V_s": 1.9}, "r²SCAN with spin–orbit coupling": {"sign": "as of holes", "Hall_density_1e22_per_cm3": 3.85, "Hall_density_per_atom": 0.864, "Hall_mobility_for_each_nm_of_path_cm2_V_s": 1.12}}, "by_band_in_r²SCAN_for_equal_paths": {"about": "The bands near the Fermi level, upwards in energy, but for those with next to no part. Two that a screw axis sticks together on a face of the zone count as one.", "bands": [{"percent_of_the_conductivity": 27.7, "part_of_the_mean_Hall_coefficient_1e-10_m3_C": -0.815}, {"percent_of_the_conductivity": 71.1, "part_of_the_mean_Hall_coefficient_1e-10_m3_C": 3.83}, {"percent_of_the_conductivity": 1.2, "part_of_the_mean_Hall_coefficient_1e-10_m3_C": -1.42}]}, "magnetoresistance": {"about": "The rise of the resistivity in a field, in % and to no finer than 0.001, for equal paths. It depends only on the field times the path. A mean is over fields and currents along x, y and z. These values have no lab check.", "transverse_mean": {"r²SCAN": {"100 T nm": 1.4, "1000 T nm": 44.0}, "PBEsol": {"100 T nm": 1.9, "1000 T nm": 38.0}, "LAK": {"100 T nm": 1.4, "1000 T nm": 44.0}, "HSE06": {"100 T nm": 1.3, "1000 T nm": 42.0}, "r²SCAN with spin–orbit coupling": {"100 T nm": 1.3, "1000 T nm": 44.0}}, "longitudinal_mean": {"r²SCAN": {"100 T nm": 0.43, "1000 T nm": 12.0}, "PBEsol": {"100 T nm": 0.72, "1000 T nm": 13.0}, "LAK": {"100 T nm": 0.42, "1000 T nm": 12.0}, "HSE06": {"100 T nm": 0.45, "1000 T nm": 13.0}, "r²SCAN with spin–orbit coupling": {"100 T nm": 0.39, "1000 T nm": 12.0}}, "in_r²SCAN_at_100_T_nm": {"field along x": {"current along x": 0.19, "current along y": 0.37, "current along z": 3.0}, "field along y": {"current along x": 0.38, "current along y": 0.18, "current along z": 3.0}, "field along z": {"current along x": 0.8, "current along y": 0.8, "current along z": 0.91}}}, "Fermi_surface": {"r²SCAN": {"rho_lambda_1e-16_ohm_m2": {"along a": 10.6, "along c": 50.5, "mean": 14.4}, "mean_speed_1e5_m_s": 8.02, "ballistic_conductance_1e15_S_m2": {"(0001)": 0.189, "(10-10)": 0.629, "(11-20)": 0.609, "(10-11)": 0.619}}, "PBEsol": {"rho_lambda_1e-16_ohm_m2": {"along a": 10.8, "along c": 38.5, "mean": 14.2}, "mean_speed_1e5_m_s": 7.47, "ballistic_conductance_1e15_S_m2": {"(0001)": 0.229, "(10-10)": 0.627, "(11-20)": 0.605, "(10-11)": 0.618}}, "LAK": {"rho_lambda_1e-16_ohm_m2": {"along a": 10.7, "along c": 52.0, "mean": 14.6}, "mean_speed_1e5_m_s": 8.0, "ballistic_conductance_1e15_S_m2": {"(0001)": 0.184, "(10-10)": 0.624, "(11-20)": 0.605, "(10-11)": 0.614}}, "HSE06": {"rho_lambda_1e-16_ohm_m2": {"along a": 10.7, "along c": 48.1, "mean": 14.4}, "mean_speed_1e5_m_s": 9.08, "ballistic_conductance_1e15_S_m2": {"(0001)": 0.193, "(10-10)": 0.626, "(11-20)": 0.608, "(10-11)": 0.616}}, "r²SCAN with spin–orbit coupling": {"rho_lambda_1e-16_ohm_m2": {"along a": 10.6, "along c": 51.0, "mean": 14.4}, "mean_speed_1e5_m_s": 8.0, "ballistic_conductance_1e15_S_m2": {"(0001)": 0.188, "(10-10)": 0.628, "(11-20)": 0.609, "(10-11)": 0.618}}}, "at_0_K": {"Hall_coefficient_1e-10_m3_C": {"r²SCAN": {"equal_mean_free_paths": {"field along a": 0.177, "field along c": 3.77, "mean": 1.38}, "equal_relaxation_times": {"field along a": 0.281, "field along c": 2.31, "mean": 0.957}}}, "largest_change_of_a_component_with_finer_meshes_and_sheets_in_r²SCAN": {"equal_mean_free_paths": {"1e-10_m3_C": 0.013, "percent_of_the_largest_component": 0.3}, "equal_relaxation_times": {"1e-10_m3_C": 0.004, "percent_of_the_largest_component": 0.2}}}, "second_code": {"method": "VASP 6.6.1's PBEsol bands on the same structure, interpolated by BoltzTraP2 and summed at 295 K by our own code. That interpolation converges slowly where bands cross, so its values on a coarser mesh are given too.", "Hall_coefficient_1e-10_m3_C_from_7025_distinct_k_points": {"equal_mean_free_paths": {"field along a": 1.15, "field along c": 3.93, "mean": 2.08}, "equal_relaxation_times": {"field along a": 0.67, "field along c": 2.15, "mean": 1.16}}, "Hall_coefficient_1e-10_m3_C_from_2983_distinct_k_points": {"equal_mean_free_paths": {"field along a": 1.72, "field along c": 3.86, "mean": 2.43}, "equal_relaxation_times": {"field along a": 1.05, "field along c": 2.17, "mean": 1.42}}, "largest_difference_from_dft's_PBEsol_as_percent_of_its_largest_component": {"equal_mean_free_paths": 9.4, "equal_relaxation_times": 17.0}}, "copper_calculated_likewise": {"Hall_coefficient_at_295_K_1e-10_m3_C": {"with_the_phonons'_scattering": {"r²SCAN": -0.399, "PBEsol": -0.389, "RPBE": -0.477}, "equal_mean_free_paths": {"r²SCAN": -0.357, "PBEsol": -0.358, "LAK": -0.35, "HSE06": -0.375}, "equal_relaxation_times": {"r²SCAN": -0.452, "PBEsol": -0.453, "LAK": -0.444, "HSE06": -0.472}}, "transverse_magnetoresistance_at_100_T_nm_percent": {"r²SCAN": 0.027, "PBEsol": 0.027, "LAK": 0.027, "HSE06": 0.028}}, "structure_in_r²SCAN": {"conventional_cell": {"lengths_A": [4.2745, 4.2745, 17.0381], "angles_deg": [90.0, 90.0, 120.0]}, "primitive_vectors_A": [[2.1372, 1.2339, 5.6794], [-2.1372, 1.2339, 5.6794], [0.0, -2.4679, 5.6794]], "fractional_sites": [["Ba", 0.0, 0.0, 0.0], ["Cu", 0.1852, 0.1852, 0.1852], ["Cu", 0.8148, 0.8148, 0.8148], ["Ga", 0.5, 0.5, 0.5]]}, "notes_on_the_results": {"doubts": ["In r²SCAN its ρλ differs 4.8-fold between directions, so a polycrystal's Hall coefficient can lie far from this mean."]}, "run_times": ["r²SCAN relaxation of the crystal, with a search for lower electronic states, in our DFT code (4 atoms): 153 s on 32 vCPUs (AMD EPYC 9755).", "r²SCAN Fermi sheets at 295 K, with their orbits in a magnetic field, in our DFT code (4 atoms): 168 s on 16 vCPUs (AMD EPYC).", "r²SCAN Fermi sheets at 0 K, with their orbits in a magnetic field, in our DFT code, 2 runs (4 atoms): 43 to 56 s each on 16 vCPUs (Intel Xeon).", "PBEsol Fermi sheets at 295 K, with their orbits in a magnetic field, in our DFT code (4 atoms): 253 s on 16 vCPUs (Intel Xeon).", "LAK Fermi sheets at 295 K, with their orbits in a magnetic field, in our DFT code (4 atoms): 111 s on 16 vCPUs (AMD EPYC).", "HSE06 Fermi sheets at 295 K, with their orbits in a magnetic field, in our DFT code (4 atoms): 145 s on 16 vCPUs (Intel Xeon).", "r²SCAN with spin–orbit coupling Fermi sheets at 295 K, with their orbits in a magnetic field, in our DFT code (4 atoms): 119 s on 16 vCPUs (AMD EPYC).", "r²SCAN phonons and their Hall coefficient, in our DFT code (4 atoms): 1,641 s on 32 vCPUs (AMD EPYC).", "PBEsol relaxation of the crystal, with a search for lower electronic states, in our DFT code (4 atoms): 113 s on 32 vCPUs (Intel Xeon).", "PBEsol phonons and their Hall coefficient, in our DFT code (4 atoms): 1,194 s on 32 vCPUs (AMD EPYC).", "RPBE relaxation of the crystal, with a search for lower electronic states, in our DFT code (4 atoms): 112 s on 32 vCPUs (Intel Xeon).", "RPBE phonons and their Hall coefficient, in our DFT code (4 atoms): 1,215 s on 32 vCPUs (Intel Xeon)."]}